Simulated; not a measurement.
{"property": "core-level binding energies and their shifts (XPS)", "surface": "hydroxylated monoclinic ZrO₂(-111), with 4.5 bridging OH per nm²", "species": "HfI4 (hafnium tetraiodide), adsorbed whole. Its Hf is bonded to 2 O of the surface; 2 of its I are each bonded to 1 Zr of the surface. It accepts 3 hydrogen bonds. Within the slab 2 Zr–O bonds opened.", "structure_from": "r²SCAN+rVV10 in our DFT code relaxed it, after a search with a learned potential. It's the lowest structure found in which the adsorbate stays whole, and its reactions, which may lead lower, weren't searched for. In that functional it lies at -3.30 eV from the clean slab and the free adsorbate.", "series": ["Core levels after adsorption of compounds of Hf on hydroxylated monoclinic ZrO₂(-111), with 4.5 bridging OH per nm², changing the ligands", "Core levels after adsorption of HfI4 on hydroxylated crystalline oxides, changing the oxide"], "slab": "The slab was cut from the bulk crystal, with 3 trilayers, of which the lowest is held. Water was split on it, at places that were sought with the learned potential PET-MAD and ranked in r²SCAN+rVV10. Its back has the same ending, which is held too. Here its cell has 12 H, 78 O, 36 Zr, Hf and 4 I in all, on 1.33 nm², which makes 0.75 of the added species per nm². Every OH bridges two Zr, whereas half of those on the like face of HfO₂ are terminal, so the two differ in their sites as well as their cation.", "definition": "A binding energy is the energy that takes one electron out of that atom's core shell, with the other electrons relaxed and the nuclei held, as in the main line of an X-ray photoelectron spectrum (XPS). It counts from the clean face's vacuum level, with the substrate's own lines held where they are on the clean face, as spectra are aligned in practice. A measured spectrum counts from the sample's Fermi level, and so lies several eV lower, so it's the distances between the lines here, the substrate's included, that compare with one. A shift is this line less the other, so that a positive one is a higher binding energy. Its initial-state part is the change in the depth of the shell's Kohn–Sham level without a hole, and its final-state part is the rest, which is negative where the hole is better screened. Satellites, multiplets and vibrations are left out.", "method": "Plane-wave PAW DFT in VASP 6.6.1, in r²SCAN, HSE06 and PBEsol, all on that one structure, with a cutoff of 450 eV, real-space projectors, Gaussian smearing of 0.05 eV, the Γ point, and the Coulomb kernel cut off across the vacuum. The PAW files are H, O, Zr_sv, Hf_sv_GW and I. Each energy is the difference of two self-consistent total energies, with and without the hole (ΔSCF). The hole is spherical and has no spin, and the rest of the core is frozen. The runs have no spin. The electron leaves the slab. Our own classical correction turns the thin slab, with a hole in every cell, into a thick solid with one hole. It treats the hole as a charge in a layered dielectric (after Komsa and Pasquarello, Phys. Rev. Lett. 110, 095505, 2013), whose permittivity is the slab's own answer to a field in r²SCAN. With a hole the bands' fillings are held, with few or no empty bands, so VASP's warnings of too few bands and of their order are expected. The energy is minimised until a step gains under 3 meV, or for at most 16 steps (twice, if those still gain over 30), in PBEsol from the ground state's orbitals, and then in each other functional from the last one's. That aims at the state which grows out of the ground state, though where the hole pulls an empty level down, electrons can drift into it. Charges are Bader's, from critic2, and count the hole's own. They're only a rough guide to a shift, since a hole makes its atom's basin swell, and the border between two atoms of one element moves easily. So a species' gain of Bader electrons overstates what the hole draws from the slab, most of all where its atom is bonded to the surface. A bond here is a distance within about 0.4 Å of the sum of two covalent radii.", "scale": "The calculation gives only differences, so each functional is made to match one measured line of each element, which no shift depends on: Hf 4f7/2 at 14.2 eV from the Fermi level in hafnium (as given by the X-Ray Data Booklet), with HSE06 made to match r²SCAN on HfCl4 gas instead; I 3d5/2 at 627.56 eV in HI gas (as given by Beach, 1985); Zr 3d5/2 at 178.8 eV from the Fermi level in zirconium (as given by the X-Ray Data Booklet), with HSE06 made to match r²SCAN on ZrCl4 gas instead; O 1s at 539.9 eV in H2O gas (as given by Ozaki et al., 2016). ", "known_errors": "Our lab check was on OH, water and small molecules on oxides, half of them on TiO₂. r²SCAN missed 14 measured shifts between two lines of one element in one sample by 0.30 eV on average, or 11% of their mean size (HSE06 by 0.31 eV and PBEsol by 0.29 eV), and by 1.1 at most, and had the right sign in 14 of the 14 of 0.2 eV or more. It missed 4 distances between lines of unlike elements by 0.34 eV on average, or 0.16% (HSE06 by 0.26 eV and PBEsol by 0.53 eV), and by 0.5 at most. That met our own marks. It had no case like this one, with such a species on this sort of substrate, so these values' errors may be larger. A transition metal's own line in a compound is less sure: r²SCAN missed 6 measured shifts of Ti, Cr, Fe and Co between gases by 0.45 eV on average, or 18% (HSE06 by 0.30 eV). The scale of Hf and Zr is set in a metallic crystal, and carries over to other materials less well. On such scales r²SCAN's binding energies of gases were off from measurements by -0.1 to +0.1 eV for Sn, -1.2 to -0.3 eV for Ti, -1.1 to -0.3 eV for Cr, +0.3 to +0.4 eV for Fe and +0.2 to +0.9 eV for Co (at most 0.3%), and no other element was tested. A distance between such a line and another element's has that error too, and shifts between like compounds should be surer. On the molecules by which we chose the PAW files, r²SCAN's shifts differed on average from those of all-electron PySCF, whose whole core relaxes, by 0.04 eV for Hf (2%; 3 molecules; 0.25 eV in the final-state part alone), 0.05 eV for I (1%; 3 molecules; 0.32 eV in the final-state part alone), 0.05 eV for Zr (2%; 4 molecules; 0.05 eV in the final-state part alone) and 0.03 eV for O (2%; 8 molecules; 0.05 eV in the final-state part alone). In tests on a few insulators and semiconductors, a line moved by 0.03 eV on average and 0.16 at most with the holes twice as far apart, at the same coverage (21 holes, in PBEsol); by 0.03 eV on average and 0.10 at most with a thicker slab (9 holes, in PBEsol); by 0.01 eV on average and 0.08 at most with a finer k-mesh (15 holes, in PBEsol); by 0.03 eV on average and 0.13 at most with a cutoff of 600 eV and exact projectors (9 holes, in r²SCAN). Between our thin slabs of one compound, the distance of the substrate's own lines from each other varies by up to about 0.4 eV (0.7 in SrTiO₃). No shift of a surface species from a free molecule was checked against measurements, and such a one also has the error of the face's vacuum level. The lines are for this coverage, and include the field of the species in the other cells. In three PBEsol tests outside metals, a quarter of the coverage moved a line by 0.14 to 0.37 eV, or 14 to 27% of the species' change to the vacuum level. A line also depends on its structure: bonds 0.02 Å shorter moved one molecule's Hf 4f by 0.22 eV.", "substrate": {"about": "Its own lines are of a hole on one atom near the clean slab's middle, which is only 5 Å under its outermost atoms, moved by their initial-state shifts to the mean of that element's atoms there.", "binding_energy_eV": {"Zr 3d5/2": {"r²SCAN": 186.1, "HSE06": 186.12, "PBEsol": 185.78}, "O 1s": {"r²SCAN": 534.66, "HSE06": 534.63, "PBEsol": 534.83}}, "standard_deviation_of_those_atoms'_levels_in_r²SCAN_eV": {"Zr": 0.05, "O": 0.22}, "electronic_permittivity_in_the_slab's_middle_in_r²SCAN": 4.9, "change_of_the_vacuum_level_from_the_clean_face's_in_r²SCAN_eV": 1.4}, "lines": [{"line": "Hf 4f7/2", "atom": "Hf1", "which_is": "Hf in HfI4, bonded to 4 I, and to 2 O of the surface", "atoms_like_it_with_itself": 1, "bond_lengths_ang": {"I": [2.79, 2.81, 2.85, 2.92], "surface O": [2.06, 2.09]}, "height_over_the_clean_face's_outermost_heavy_atom_ang": 1.5, "binding_energy_eV": {"r²SCAN": 21.32, "HSE06": 21.36, "PBEsol": 20.97}, "shifts": [{"from": "free HfI4's Hf bonded to 4 I", "eV": {"r²SCAN": -1.97, "HSE06": -1.97, "PBEsol": -1.99}, "initial-state_part_in_r²SCAN_eV": -1.14, "final-state_part_in_r²SCAN_eV": -0.83}], "in_r²SCAN": {"bader_charge_without_and_with_the_hole_e": [2.27, 2.12], "species'_gain_of_bader_electrons_with_the_hole": 0.33, "correction_for_the_hole's_images_already_included_eV": 2.77}}, {"line": "I 3d5/2", "atom": "I2", "which_is": "I in HfI4, bonded to Hf, and to Zr of the surface", "atoms_like_it_with_itself": 2, "bond_lengths_ang": {"Hf": [2.81], "surface Zr": [3.36]}, "hydrogen_bonds": ["accepted from O, 2.74 Å from the H"], "height_over_the_clean_face's_outermost_heavy_atom_ang": 1.6, "binding_energy_eV": {"r²SCAN": 623.98, "HSE06": 624.02, "PBEsol": 624.06}, "shifts": [{"from": "free HfI4's I bonded to Hf", "eV": {"r²SCAN": -2.32, "HSE06": -2.32, "PBEsol": -2.26}, "initial-state_part_in_r²SCAN_eV": -1.23, "final-state_part_in_r²SCAN_eV": -1.09}], "in_r²SCAN": {"bader_charge_without_and_with_the_hole_e": [-0.56, 0.07], "species'_gain_of_bader_electrons_with_the_hole": 0.19, "range_of_the_like_atoms'_initial-state_shifts_from_this_one_eV": [0.0, 0.09], "correction_for_the_hole's_images_already_included_eV": 2.71}}, {"line": "I 3d5/2", "atom": "I3", "which_is": "I in HfI4, bonded to Hf", "atoms_like_it_with_itself": 2, "bond_lengths_ang": {"Hf": [2.79]}, "height_over_the_clean_face's_outermost_heavy_atom_ang": 4.0, "binding_energy_eV": {"r²SCAN": 623.34, "HSE06": 623.37, "PBEsol": 623.45}, "shifts": [{"from": "free HfI4's I bonded to Hf", "eV": {"r²SCAN": -2.96, "HSE06": -2.97, "PBEsol": -2.87}, "initial-state_part_in_r²SCAN_eV": -2.04, "final-state_part_in_r²SCAN_eV": -0.92}], "in_r²SCAN": {"bader_charge_without_and_with_the_hole_e": [-0.59, 0.1], "species'_gain_of_bader_electrons_with_the_hole": 0.2, "range_of_the_like_atoms'_initial-state_shifts_from_this_one_eV": [0.0, 0.27], "correction_for_the_hole's_images_already_included_eV": 2.94}}, {"line": "Zr 3d5/2", "atom": "Zr4", "which_is": "surface Zr bonded to 6 O, and to I of the species", "atoms_like_it_with_itself": 2, "bond_lengths_ang": {"O": [2.03, 2.05, 2.08, 2.14, 2.29, 2.31], "species I": [3.36]}, "height_over_the_clean_face's_outermost_heavy_atom_ang": -1.5, "binding_energy_eV": {"r²SCAN": 186.18, "HSE06": 186.21, "PBEsol": 185.85}, "shifts": [{"from": "the substrate's own line", "eV": {"r²SCAN": 0.07, "HSE06": 0.09, "PBEsol": 0.07}, "initial-state_part_in_r²SCAN_eV": 0.13, "final-state_part_in_r²SCAN_eV": -0.06}], "in_r²SCAN": {"bader_charge_without_and_with_the_hole_e": [2.62, 2.63], "range_of_the_like_atoms'_initial-state_shifts_from_this_one_eV": [0.0, 0.05], "correction_for_the_hole's_images_already_included_eV": 2.45}}, {"line": "O 1s", "atom": "O5", "which_is": "surface O bonded to 3 Zr, and to Hf of the species", "atoms_like_it_with_itself": 1, "bond_lengths_ang": {"Zr": [2.23, 2.31, 2.78], "species Hf": [2.06]}, "height_over_the_clean_face's_outermost_heavy_atom_ang": -0.6, "binding_energy_eV": {"r²SCAN": 534.93, "HSE06": 534.94, "PBEsol": 535.05}, "shifts": [{"from": "the substrate's own line", "eV": {"r²SCAN": 0.27, "HSE06": 0.31, "PBEsol": 0.22}, "initial-state_part_in_r²SCAN_eV": 0.47, "final-state_part_in_r²SCAN_eV": -0.2}], "in_r²SCAN": {"bader_charge_without_and_with_the_hole_e": [-1.37, -0.85], "correction_for_the_hole's_images_already_included_eV": 2.57}}, {"line": "O 1s", "atom": "O6", "which_is": "surface O bonded to H and Zr, and to Hf of the species", "atoms_like_it_with_itself": 1, "bond_lengths_ang": {"H": [0.96], "Zr": [2.17], "species Hf": [2.09]}, "height_over_the_clean_face's_outermost_heavy_atom_ang": 0.9, "binding_energy_eV": {"r²SCAN": 536.39, "HSE06": 536.39, "PBEsol": 536.42}, "shifts": [{"from": "the substrate's own line", "eV": {"r²SCAN": 1.73, "HSE06": 1.76, "PBEsol": 1.59}, "initial-state_part_in_r²SCAN_eV": 0.85, "final-state_part_in_r²SCAN_eV": 0.88}], "in_r²SCAN": {"bader_charge_without_and_with_the_hole_e": [-1.31, -0.87], "correction_for_the_hole's_images_already_included_eV": 2.67}}], "agreement_of_the_functionals": {"shifts_whose_sign_they_agree_on": 5, "shifts_whose_sign_they_disagree_on": 0, "other_shifts_within_0.1_eV_of_zero_in_one_or_more": 1, "their_mean_span": "0.08 eV, or 5% of the shifts' mean size"}, "clean_face's_top_atoms'_binding_energies_in_r²SCAN_eV": ["O bonded to H and 2 Zr, 0.0 Å deep: 535.68", "O bonded to H and 2 Zr, 0.3 Å deep: 536.22", "Zr bonded to 7 O, 1.2 Å deep: 186.55", "O bonded to 3 Zr, 1.2 Å deep: 534.07", "Zr bonded to 6 O, 1.7 Å deep: 185.88", "O bonded to 4 Zr, 2.6 Å deep: 534.58", "Zr bonded to 7 O, 2.0 Å deep: 186.24", "O bonded to 3 Zr, 1.8 Å deep: 534.34", "O bonded to 3 Zr, 2.8 Å deep: 534.17"], "structure": {"about": "In Å, with z along the outward normal. The atoms with lines are numbered, and the rest of the species and the slab's nearest atoms follow.", "cell_ang": [[11.97, 0.0, 0.0], [-4.981, 11.115, 0.0], [0.0, 0.0, 25.0]], "atoms": ["Hf1 0.00 0.00 0.00", "I2 2.08 -1.90 0.11", "I3 0.62 1.05 2.52", "Zr4 0.91 -2.13 -3.04", "O5 0.06 -0.22 -2.04", "O6 0.93 1.76 -0.64", "I -1.70 -2.05 1.00", "I -2.47 1.54 -0.22", "H 0.99 2.46 0.02", "O 0.87 -2.47 -5.04", "O -0.38 -3.60 -2.41", "O 2.87 -1.48 -3.27", "O 2.11 -3.88 -2.81", "Zr 1.48 2.07 -2.71", "Zr -1.71 0.38 -3.26", "O -1.16 -1.57 -3.85", "H -2.89 -2.50 -1.02", "H 3.17 0.67 -0.94", "O 3.16 0.96 -1.86", "H 2.31 -7.05 -1.05", "H 4.55 -1.57 -1.03", "O 0.33 3.86 -2.41", "O -0.31 1.90 -3.93", "O -2.77 2.22 -3.41", "Zr 4.06 -3.28 -3.22", "O -3.32 -2.78 -1.85", "O 2.84 3.58 -2.74", "O 5.01 -2.24 -1.54", "O -3.58 -0.21 -2.91", "Zr 0.63 -5.51 -2.75", "Zr -2.18 -3.58 -3.49", "Zr -0.88 -1.52 -5.94"]}, "run_times": ["the ground state of a slab in VASP, in PBEsol and then r²SCAN and then HSE06, with its answer to a field (131 atoms): 4,536 s on 16 vCPUs (Intel Xeon).", "a core hole of a slab in VASP, in PBEsol and then r²SCAN and then HSE06, 6 runs (131 atoms): 2,532 to 4,938 s each on 16 vCPUs (AMD EPYC, Intel Xeon)."]}